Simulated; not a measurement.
{"formula": "La3Co3Cu", "space_group": "Cmcm", "property": "orbital make-up of the electronic states", "method": {"name": "r²SCAN, with Löwdin's projections of the states", "program": "our DFT code", "known_error": "In our tests on 61 crystals, our DFT code and VASP agreed within 0.05 eV on a centre and 1 point on a share nine times in ten, but another choice of orbitals often changes a share by 10 to 60% of itself, and typically moves a centre by 0.1 eV, or by 0.3 for an early metal's d and 0.7 for a metal's p."}, "notes": ["Our DFT code projects the states on free atoms' orbitals, made orthogonal by Löwdin's method, and our own script averages over energy, so counts and shares are approximate.", "A shell's centre is the mean energy of the middle 80% of its filled states, over all its element's atoms, and its marks are the means around their 10% and 90% points. Its count includes its share of the bonds, so a formally empty shell has one too.", "Energies are from the Fermi level, and states are counted down to −12 eV, or −17 for La 5d. A shell may have gaps between its marks, so its centre is a mean and needn't be a level. Weight in a distant band can pull a mark far out, and the centre too.", "Densities of states are of both spins, and are converged to about 5%, except beside narrow peaks and in dips. Those at the Fermi level are averaged over about 0.1 eV, so beside a steep edge they take in its tail.", "The rest of the states lies in shells that aren't named, such as most elements' outer s, or in no orbital, as between the atoms. Most metals' empty p shells aren't projected on, so their neighbours' counts and shares take in part of that weight.", "The d shell of La is wide enough to take in part of the neighbours' states, so its weight in the filled states and at the Fermi level can be too high.", "The f shell of La is empty in the free atom, so its count is mixed in from other states, and its weight in the filled states and at the Fermi level depends much on the projection.", "The remaining notes are on the crystal's structure and ground state.", "r²SCAN puts the magnetic metals Cr, Fe and Co too low in energy beside many of their compounds, so one that has been made can seem unstable, most of all where that element is among its competing phases.", "r²SCAN can give a metal moments that are too large, or that the real one lacks, and can choose the wrong order."], "values": {"filled_shells": {"La 5d": {"electrons_per_atom": 2.4, "centre_eV": -1.96, "lower_mark_eV": -4.1, "upper_mark_eV": -0.4}, "La 4f": {"electrons_per_atom": 0.2, "centre_eV": -1.5, "lower_mark_eV": -3.3, "upper_mark_eV": -0.3}, "Co 3d": {"electrons_per_atom": 7.8, "centre_eV": -2.05, "lower_mark_eV": -3.5, "upper_mark_eV": -0.7}, "Cu 3d": {"electrons_per_atom": 9.7, "centre_eV": -3.19, "lower_mark_eV": -3.7, "upper_mark_eV": -2.1}}, "states_at_the_fermi_level_per_eV_per_atom": 0.6, "mean_states_per_eV_per_atom_in_ranges_from_the_fermi_level": {"−1.5 to 0 eV": 1.16, "−0.3 to 0 eV": 0.61, "0 to 0.3 eV": 0.66, "0 to 1.5 eV": 1.14}, "shares_at_the_fermi_level_percent": {"La 5d": 41, "Co 3d": 33, "La 4f": 5, "Cu 3d": 2, "the rest": 19}, "states_at_the_fermi_level_per_eV_per_atom_of_its_element": {"La 5d": 0.57, "La 4f": 0.067, "Co 3d": 0.47, "Cu 3d": 0.08}}, "structure": {"cell": {"a": 4.489, "b": 10.414, "c": 12.512}, "sites": [["La", "4c", 0, 0.0287, 0.25], ["La", "8f", 0, 0.2638, 0.6018], ["Co", "4c", 0, 0.3426, 0.25], ["Co", "8f", 0, 0.441, 0.0822], ["Cu", "4a", 0, 0, 0]], "relaxed_in": "r²SCAN", "starting_structure": "a calculated one from the Alexandria database"}, "ground_state": {"method": "r²SCAN", "program": "our DFT code", "energy_above_hull_meV_per_atom": 82, "magnetic_order": "antiferromagnetic"}, "notes_on_the_results": {"notes": ["Within 1.5 eV of the Fermi level the density of states, per eV and atom and averaged over about 0.1 eV, is highest (1.58) at +0.90 eV. Within 1.5 eV of the Fermi level it is lowest (0.57) at −0.05 eV."]}, "run_times": {"this_property": ["Our DFT code, r²SCAN single point with density of states (28 atoms, 96 k-points, 630-point k-mesh for the density of states, spin-polarised): 4.2 min on 16 vCPUs (AMD EPYC)."]}}